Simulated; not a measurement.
{"step": "HCOOH* → CHOH* + O*", "covered_by": "(MeCp)*, 3 in the cell, or 1.7 a nm²", "abbreviations": {"MeCp": "methylcyclopentadienyl, C6H7"}, "face": "Rh(211)", "about": "Part of a network of reactions for the thermal atomic layer deposition of Rh on itself. The slab was cut from the crystal at rev-vdW-DF2's lattice (a = 3.811 Å), and is 8.4 Å thick, with its lowest 50% of atoms held. It has (111) terraces three atoms wide, between (100) steps. In rev-vdW-DF2's tests of this slab with Cl, CO and an adatom, a finer k-mesh than the energies' moved an energy of adsorption by up to 0.02 eV (1.3%), a wider cell (where the site was the same) by 0.006 eV (0.4%), and more held layers by 0.03 eV (1.7%), where the percentages are of those energies' mean size. The clean slab has no moment in rev-vdW-DF2, but r²SCAN+rVV10 has a magnetic state that is 2 meV an atom lower, which isn't used.", "method": "Plane-wave PAW DFT in our DFT code. rev-vdW-DF2 made the structures and vibrations, from starts that learned potentials proposed, and r²SCAN+rVV10, optB88-vdW and RPBE are single points on those structures. optB88-vdW is close kin to rev-vdW-DF2, so their agreement shows little. RPBE has no dispersion, so it binds large fragments too weakly, to the slab and to each other. A star marks what is adsorbed. Energies are electronic, with no zero-point energy unless they say so. PET-MAD ran with D3 dispersion. The slab is Rh120, with its lowest 60 atoms held, in a cell of 1.78 nm² by 25 Å, with a dipole correction. Its k-mesh is 2×2 shifted for structures and 2×2 shifted for energies, which are extrapolated from a Gaussian smearing of 0.2 eV. Each energy had a search for lower electronic states. rev-vdW-DF2's also tested for a magnet, and the other methods have spin only where it found one. In a bond or a structure the slab's atoms are marked (s) and the layer's (l), and z is from the slab's highest atom under the layer alone. Atoms count as bonded within 1.22 times the sum of their covalent radii plus 0.1 Å, and hollows of different stacking aren't told apart. Wavenumbers are with the slab held still, so by the reduced mass the stretch of a bond to one of its atoms is too low, by up to about half where that atom is much the lighter. The layer is held still too, so the stretch of a heavy atom's bond to one of its light atoms can be several times too low. The layer's copies are spectators, and whatever the equation names is added to them. Every structure has that same count, which stay whole on the slab but are arranged anew, and its energy is taken against the layer alone, as its own search arranged it, which needn't be the lowest way. What is added can squeeze the spectators into the rest of a small cell, which can cost more than on a wide face at this coverage. Only a metal atom that is added, bare or in a complex, may bond to spectators, and not if one of its ligands is their like. Any other bond to one counts as another species, and so as another step. Whether such a layer would form, or last at a process's temperature, isn't tested here. Each reactant and product is at its lowest found, in a cell of its own with the whole layer.", "the_layer_alone_in_rev-vdW-DF2": {"copies_by_their_bonds": {"C to 1 Rh (×5)": 3}}, "search": "The learned potential PET-MAD began 18 scans and 40 guesses with the bonds half made, tried tops in 64 further arrangements of the spectators, and refined the lowest. DFT tried 3 of its lowest paths, and a lower one may exist. Moves between sites, of the spectators too, are taken to be faster than the step.", "known_errors": ["Against 15 barriers of small molecules on Ru, Rh, Ir and NiAl, derived from measurements (three are those of functionals that match molecular beams, one of them RPBE), the mean absolute error was 0.41 eV (46% of the mean size) in rev-vdW-DF2, 0.50 (55%) in r²SCAN+rVV10, 0.35 (39%) in optB88-vdW and 0.16 (18%) in RPBE. On average rev-vdW-DF2 put the 7 from the gas 0.56 eV (77%) too low, the 5 splittings on the surface 0.29 eV (31%) too low and the 3 recombinations 0.28 eV (22%) too high. In rev-vdW-DF2, 29 differences between them of over 0.2 eV (0.87 on average) were 58% off, and 86% had the right sign. So rev-vdW-DF2 missed our pass mark (0.2 eV and 25%, with differences under 50% off and 85% right in sign). RPBE met it. Trends between faces are barely tested. No measured case had a halogen, a precursor or a large ligand, or was on Mo or a silicide.", "That check is of clean faces. Among spectators only two values were checked, water's binding among O on Ru and CO's barrier to burning among O on Rh (with 0.44 of a layer, against the measured 0.5), and the mean absolute error was 0.18 eV (20% of the mean size) in rev-vdW-DF2, 0.33 (37%) in r²SCAN+rVV10, 0.18 (21%) in optB88-vdW and 0.27 (30%) in RPBE. These are too few for a pass.", "A lower arrangement may exist. A fragment that is no step's reactant has seldom had such a start.", "Of 161 random states and tops on covered faces, a search twice as long from another seed found one lower by over 0.1 eV for 29 (18%), by 1.12 eV at most, and only a higher one for 25. It found one for 1 of the 2 that had none.", "In 14 random cases with no spin in the narrower cells, VASP's r²SCAN+rVV10 gave the saddles' heights over their two ends within 0.008 eV of this program's on average (1.0% of their mean size), and 0.04 eV at worst."], "outcome": "The top is a saddle that was converged on DFT's forces, with a negative curvature along its mode. DFT relaxations from its two sides gave the structures before and after it. Those could stop at 0.05 eV/Å, so either may be a shelf and no true minimum.", "top_above_the_reactants_eV": {"covered": {"rev-vdW-DF2": 0.84, "r²SCAN+rVV10": 0.87, "optB88-vdW": 0.85, "RPBE": 1.05, "range": "0.21 eV, 23% of their mean size (0.03 eV without RPBE)"}, "clean": {"rev-vdW-DF2": 0.9, "r²SCAN+rVV10": 0.94, "optB88-vdW": 0.9, "RPBE": 1.15}}, "top_above_the_free_molecule_eV": {"covered": {"rev-vdW-DF2": -0.18, "r²SCAN+rVV10": -0.33, "optB88-vdW": -0.23, "RPBE": 0.77, "range": "1.10 eV, 291% of their mean size (0.15 eV without RPBE)", "signs": "differ, but only by RPBE's"}, "clean": {"rev-vdW-DF2": -0.1, "r²SCAN+rVV10": -0.26, "optB88-vdW": -0.12, "RPBE": 0.77}}, "top_above_the_products_eV": {"covered": {"rev-vdW-DF2": 1.06, "r²SCAN+rVV10": 1.15, "optB88-vdW": 1.02, "RPBE": 1.14, "range": "0.13 eV, 12% of their mean size (0.13 eV without RPBE)"}}, "reaction_energy_eV": {"covered": {"rev-vdW-DF2": -0.22, "r²SCAN+rVV10": -0.28, "optB88-vdW": -0.17, "RPBE": -0.1, "range": "0.18 eV, 94% of their mean size (0.11 eV without RPBE)", "signs": "agree"}}, "rise_of_the_top_from_the_clean_face_eV": {"rev-vdW-DF2": -0.08, "r²SCAN+rVV10": -0.07, "optB88-vdW": -0.11, "RPBE": 0.0, "range": "0.11 eV, of values near zero (0.04 eV without RPBE)", "signs": "too near zero to tell"}, "rates": {"about": "By transition-state theory, at kT/h over the highest in free energy of the top and the two sides, with no tunnelling, diffusion or count of equivalent paths. Where two fragments meet, a constant is per site, and is to be multiplied by both coverages. The adsorbate's atoms vibrate harmonically on a rigid slab, with imaginary modes and those under 50 cm⁻¹ raised to that, which understates the entropy of what is loosely bound. They leave out the layer's own vibrations and the entropy of its arrangements.", "°C": [200, 300, 400], "forward": {"rev-vdW-DF2_zero_point_change_to_the_top_eV": -0.04, "rev-vdW-DF2_prefactor_over_the_top_at_300_°C_per_s": "5.3e+11", "log10_rate_constant_per_s": {"rev-vdW-DF2": [3.2, 4.7, 5.8], "r²SCAN+rVV10": [2.9, 4.5, 5.6], "optB88-vdW": [3.1, 4.6, 5.7], "RPBE": [1.0, 2.9, 4.2], "range": [2.2, 1.8, 1.6], "range_without_RPBE": [0.3, 0.2, 0.2]}}, "backward": {"rev-vdW-DF2_zero_point_change_to_the_top_eV": 0.01, "rev-vdW-DF2_prefactor_over_the_top_at_300_°C_per_s": "5.7e+12", "log10_rate_constant_per_s": {"rev-vdW-DF2": [1.3, 3.3, 4.7], "r²SCAN+rVV10": [0.3, 2.5, 4.0], "optB88-vdW": [1.7, 3.7, 5.0], "RPBE": [0.4, 2.6, 4.1], "range": [1.4, 1.2, 1.0], "range_without_RPBE": [1.4, 1.2, 1.0]}}, "from_the_gas": {"about": "Of an ideal gas that is trapped at every collision, and then either leaves or takes this step, on 15 sites a nm². It assumes a free way to where the path begins, which may be a ready hole in the layer, so the real chance may be orders of magnitude lower.", "collisions_per_site_and_s_at_10_Pa": [12000.0, 11000.0, 10000.0], "log10_chance_per_collision_if_the_way_in_is_free": {"rev-vdW-DF2": [-2.7, -3.0, -3.1], "r²SCAN+rVV10": [-1.1, -1.6, -2.0], "optB88-vdW": [-2.1, -2.5, -2.7], "RPBE": [-12.8, -11.3, -10.2], "range": [11.7, 9.7, 8.2], "range_without_RPBE": [1.6, 1.4, 1.1]}}}, "in_rev-vdW-DF2": {"apart": {"HCOOH*": "O to 1 Rh", "CHOH*": "C to 2 Rh", "O*": "O to 3 Rh"}, "along_the_path": {"before": {"eV_against_the_top_on_the_structures_mesh": -0.62, "parting_O1–C2_Å": 1.39, "bonded": "O to 2 Rh; C to 1 Rh"}, "top": {"eV_against_the_top_on_the_structures_mesh": 0.0, "parting_O1–C2_Å": 2.04, "bonded": "O to 2 Rh; C to 1 Rh"}, "after": {"eV_against_the_top_on_the_structures_mesh": -0.5, "parting_O1–C2_Å": 3.01, "bonded": "O to 2 Rh; C to 1 Rh"}}, "at_the_top": {"bonds_to_the_slab_Å": {"O1–Rh(s)": [1.97, 1.97], "C2–Rh(s)": [1.95]}, "own_bonds_Å": {"C2–H3": 1.1, "C2–O4": 1.32, "O4–H5": 1.0}, "bader_charge_e": -0.61, "bader_charges_e": {"O1": -0.76, "C2": 0.64, "H3": 0.06, "O4": -1.09, "H5": 0.54}, "work_function_eV": {"the_layer_alone": 4.05, "with_it": 4.17}, "wavenumbers_cm-1": "326i 99 134 250 297 373 483 532 593 909 1152 1211 1352 2993 3179", "to_the_nearest_spectators_Å": ["H3–H(l) 2.48", "H3–H(l) 2.95", "O1–H(l) 2.99"], "structure_Å": "O1 0.00 0.00 1.41; C2 -2.00 -0.40 1.28; H3 -1.84 -1.31 1.88; O4 -2.62 0.52 2.00; H5 -2.84 1.28 1.40; Rh(s) 0.05 1.38 0.00; Rh(s) 0.60 -1.24 0.00; Rh(s) -1.88 -0.39 -0.66; H(l) -0.58 -3.44 2.08; H(l) -3.67 -3.56 2.43; H(l) 2.96 -0.19 1.82"}}, "notes": ["Some of the clean face's values are from a cell of another width."], "doubts": ["The barrier to getting through the layer from the gas has no estimate here, and may be what limits this step."], "run_times": ["a search for a fragment's layers with the learned potential PET-MAD (250 atoms): 10,582 s on 16 vCPUs (AMD EPYC).", "anneals by molecular dynamics, and relaxations with a learned potential, and not DFT (159 atoms): 96 s on one shared H100.", "relaxations with a learned potential, and not DFT (159 atoms): 2 s on one shared H100.", "rev-vdW-DF2 relaxation of a slab in our DFT code, 4 runs (159 atoms): 344 to 1,196 s each on 16 vCPUs (AMD EPYC).", "rev-vdW-DF2 single point on a slab in our DFT code, with a search for lower electronic states, 4 runs (159 to 164 atoms): 113 to 1,054 s each on 16 vCPUs (AMD EPYC, Intel Xeon).", "a search for a fragment's poses with the learned potential PET-MAD (125 atoms): 779 s on 16 vCPUs (AMD EPYC).", "a search for a step's saddles with the learned potential PET-MAD, 2 runs (125 to 164 atoms): 876 to 1,127 s each on 16 vCPUs (AMD EPYC, Intel Xeon).", "a search for a fragment's poses among spectators with the learned potential PET-MAD (164 atoms): 591 s on 16 vCPUs (Intel Xeon).", "rev-vdW-DF2 search for a saddle and its ends in our DFT code, with the learned potential PET-MAD choosing the steps (164 atoms): 4,243 s on 16 vCPUs (Intel Xeon).", "r²SCAN+rVV10 single point on a slab in our DFT code, with a search for lower electronic states, 2 runs (159 to 164 atoms): 285 to 660 s each on 16 vCPUs (AMD EPYC, Intel Xeon).", "optB88-vdW single point on a slab in our DFT code, with a search for lower electronic states, 2 runs (159 to 164 atoms): 123 to 136 s each on 16 vCPUs (AMD EPYC).", "RPBE single point on a slab in our DFT code, with a search for lower electronic states, 2 runs (159 to 164 atoms): 69 to 156 s each on 16 vCPUs (AMD EPYC, Intel Xeon).", "rev-vdW-DF2 force constants of an adsorbate by finite differences in our DFT code (164 atoms): 1,728 s on 16 vCPUs (AMD EPYC)."]}